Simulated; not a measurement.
{"formula": "MgAuF6", "space_group": "R-3", "property": "band gap", "method": {"name": "HSE06, without phonons or spin–orbit coupling, but for the values that name the coupling", "program": "dft", "known_error": "We have no test on such magnets, and in our tests on 44 magnetic insulators of 3d metals HSE06 missed the measured gap by 0.7 eV on average."}, "notes": ["The least direct gap is taken within one spin.", "That is with the moments along c, and is only an estimate, since a magnet's band edges may be other states in the two methods.", "Coordinates of k are in the reciprocal axes of the conventional cell.", "The remaining notes are on the crystal's structure and ground state.", "r²SCAN can choose the wrong magnetic order, or give one to a crystal that really has none."], "caution": "The crystal's structure or ground state is in some doubt; see the notes after the results.", "values": {"band_gap_eV": 2.47, "gap_type": "between opposite spins", "valence_top_at": "zone-boundary point k = (0.5, 0, 0.5)", "conduction_bottom_at": "zone-boundary point k = (0, 0.5, 1)", "least_direct_gap_eV": 2.58, "least_direct_gap_at": "zone-boundary point k = (0.5, 0, 0.5)", "band_gap_with_spin_orbit_eV": 2.45, "sizes_of_the_largest_moments_within_atomic_spheres_μB": {"Au": 0.43, "F": 0.2}}, "structure": {"cell": {"a": 5.019, "c": 13.962}, "sites": [["Mg", "3a", 0, 0, 0], ["Au", "3b", 0, 0, 0.5], ["F", "18f", 0.0001, 0.3526, 0.7492]], "relaxed_in": "r²SCAN", "starting_structure": "a calculated one from the Alexandria database"}, "ground_state": {"method": "r²SCAN", "program": "dft", "energy_above_hull_meV_per_atom": 66, "band_gap_eV": 1.05, "band_gap_with_spin_orbit_eV": 1.03, "magnetic_order": "ferromagnetic", "kind_of_order_is_decided_in_this_method": false}, "notes_on_the_results": {"notes": ["The valence top is in the majority spin, and the conduction bottom in the other.", "The gap with spin–orbit coupling is HSE06's, less the 0.02 eV that the coupling takes from the gap in r²SCAN on this structure.", "The remaining notes are on the crystal's structure and ground state.", "The magnetic order is undecided, since the lowest states are too close to rank with confidence.", "A distortion to a lower symmetry strains the crystal by up to 2.7% and shifts atoms by up to 0.08 Å, which is averaged out in the structure that is given."]}, "run_times": {"this_property": ["HSE06 single point with band energies (8 atoms, 80 k-points, bands at 6 k-points, spin-polarised): 20 s on 16 vCPUs (AMD EPYC)."]}}